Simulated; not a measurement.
{"film": "amorphous In–Ga oxide (In:Ga = 1:5)", "defect": "one added H", "method": "Plane-wave PAW DFT in VASP 6.6.1, with the potentials In_d, Ga_d_GW, Zn, O and H, at 450 eV, in a periodic amorphous cell of about 72 metal atoms, made self-consistent at the one k-point (¼, ¼, ¼). Each run begins with a rough one in PBEsol, which in a charged cell gives a BRMIX warning, as it starts from neutral atoms. Every run is a single point at a structure that r²SCAN relaxed in our DFT code, in a cell that a learned potential had quenched. A defect's structure is a minimum from a search about one site. It needn't be the lowest there, nor its charge the stable one. The cell has one defect for about 100 O, and a uniform background cancels any charge. Its O are matched to the perfect film's by the least movement, which also names any vacant site, and a distance from the defect is from the nearest of that site and its H. r²SCAN and LAK are meta-GGAs, and HSE06 is a screened hybrid. A quadrupole coupling, as NMR sees it, is C_Q = eQV_zz/h, where V_zz is the largest principal value in size of the electric field gradient at the nucleus, with the atoms at rest and no spin. η is that tensor's asymmetry, from 0 to 1, and near 1 the sign of C_Q means little. Q is 2.85783 for ²H, −25.58 for ¹⁷O, 772 for ¹¹⁵In, 107 for ⁷¹Ga and 122 for ⁶⁷Zn, in mb (Pyykkö, Mol. Phys. 116, 1328, 2018), the last good to 8%. The cores are frozen, so their polarisation is left out. The atoms described are any H, any hydroxyl's O, the nearest metal to any H on metal and, where electrons are trapped, the nearby metal or pair of metals whose spheres gain most s electrons in r²SCAN. Beside an H, those must also match the metals that hold the electrons in our DFT code. If that leaves no O or no metal, the most changed one is added, which is that within 4 Å whose 1s level the defect moves most, up or down. In, Ga and Zn count as bonded to O within 2.65, 2.35 and 2.5 Å, and to H within 2.45, 2.2 and 2.25, and H to O within 1.3.", "film's_making": "The film is modelled by 8 cubic, periodic and stoichiometric cells of 180 atoms, with no surface and no hydrogen of their own. A learned potential cooled each from a melt, at 10 K/ps from 1,900 to 700 K, at no pressure. r²SCAN relaxed the cells to zero pressure, though a cube keeps a shear stress of about 1 GPa, and aged them: it put a vacancy (neutral, and +2) or a proton at each O, or a hydride beside each metal atom, relaxed, undid that and relaxed again, and kept any form that was over 0.04 eV lower with no O–O or metal–metal bond. A wider search can still find lower ones. A sputtered or ALD film isn't made so, and its structure may differ.", "known_errors": "Against PySCF's r²SCAN with all electrons in 11 small molecules, the gradients at In, Ga and Zn were on average 10 to 12% too small with the usual potentials, and 2 to 4% with semicore ones, which free the next s and p shells. With either they were about 4% too small at O, and 3% too large at H. In four cells of amorphous InGaZnO₄, semicore potentials raised In's by 10%, Ga's by 9% and Zn's by 4%. No value here is corrected for that. In five defects' cells with the usual potentials, a cutoff of 600 eV or four k-points moved an element's in r²SCAN by under 1% on average. No larger cell was tried, and no second code has repeated a film.", "lab_check": "Against seven measured couplings of Zn, Ga and O in crystalline oxides and hydroxides, r²SCAN's median miss was 20%, which misses our bar of 15%, LAK's 20% and HSE06's 18%. r²SCAN's were 20 to 26% too small at three Ga, 43% at the one Zn, and up to 17% too large at three O. With semicore potentials, which we tried afterwards, its median miss was 18%. We found none at In or H, or in a film.", "series": "Quadrupole couplings: added H atoms in amorphous In–Ga oxide (In:Ga = 1:5)", "cell": {"name": "cell 7, site 123", "atoms_with_no_defect": "In12 Ga60 O108", "side_Å": 12.94, "film's_density_g/cm³": 5.5}, "charge": "+1", "hydrogen_is": "a hydroxyl", "atoms_within_4_Å_of_the_defect_or_described_below,_by_their_numbers_in_this_cell,_xyz_in_Å": "H 180: 0.00 0.00 0.00; O 103: -0.65 -0.21 -0.69; O 170: 1.70 0.70 1.19; O 123: -0.78 1.65 1.41; Ga 49: 2.06 -1.11 0.93; In 0: -2.46 0.54 0.55; Ga 44: 0.99 2.34 0.46; In 7: 0.18 0.99 -2.39; O 157: 1.56 -2.03 -0.56; Ga 70: -0.04 -2.07 -1.68; O 163: 0.63 -1.50 2.15; O 152: -0.12 2.64 -1.11; Ga 28: -0.90 -2.39 1.43; O 108: -2.20 -1.19 1.88; O 73: -1.22 -2.91 -0.29; In 1: 0.62 0.49 3.11; O 164: 0.83 -0.93 -2.95; O 95: -1.71 -2.03 -2.65; O 143: 2.62 2.65 -0.44; O 173: -3.64 -0.74 -0.70; O 155: -3.08 2.19 -0.56", "nuclei": [{"nucleus": "²H of atom 180", "is": "a hydroxyl's H", "neighbours_(and_how_many_O_each_metal_has)": "nearest O at 0.971 and 2.19 Å; its O has Ga at 2.19 Å (6 O), In at 2.25 Å (5 O), In at 2.31 Å (6 O)", "C_Q_MHz": {"r²SCAN": 0.279, "LAK": 0.279, "HSE06": 0.281}, "η": {"r²SCAN": 0.01, "LAK": 0.01, "HSE06": 0.02}}, {"nucleus": "¹⁷O of atom 103", "is": "a hydroxyl's O", "neighbours_(and_how_many_O_each_metal_has)": "Ga at 2.19 Å (6 O), In at 2.25 Å (5 O), In at 2.31 Å (6 O); H at 0.971 Å", "from_the_defect_Å": 0.97, "in_the_perfect_film": "Ga at 1.98 Å (6 O), In at 2.11 Å (5 O), In at 2.12 Å (5 O)", "moved_from_there_Å": 0.13, "in_the_perfect_film_in_r²SCAN": {"C_Q_MHz": 4.23, "η": 0.49}, "C_Q_MHz": {"r²SCAN": -6.16, "LAK": -6.55, "HSE06": -6.09}, "η": {"r²SCAN": 0.38, "LAK": 0.34, "HSE06": 0.4}}, {"nucleus": "¹¹⁵In of atom 7", "is": "the most changed metal within 4 Å", "neighbours": "O at 2.05, 2.11, 2.11, 2.11 and 2.25 Å; nearest metal Ga at 2.97 Å", "from_the_defect_Å": 2.6, "in_the_perfect_film": "O at 2.08, 2.11, 2.12, 2.13 and 2.13 Å; nearest metal Ga at 3.00 Å", "moved_from_there_Å": 0.11, "in_the_perfect_film_in_r²SCAN": {"C_Q_MHz": 161, "η": 0.15}, "C_Q_MHz": {"r²SCAN": 188, "LAK": 188, "HSE06": 197}, "η": {"r²SCAN": 0.72, "LAK": 0.7, "HSE06": 0.72}}], "other_atoms_within_4_Å": {"columns": "the atom (and its neighbours), its distance from the defect in Å, C_Q in MHz in the perfect film in r²SCAN, the same here in r²SCAN, LAK and HSE06, and η here in r²SCAN", "rows": ["O 170 (InGa2) 2.19 4.56 4.90 4.67 5.03 0.72", "O 123 (In2Ga2) 2.31 2.28 2.64 2.53 2.73 0.71", "Ga 49 (4 O) 2.52 21.9 22.1 22.2 23.0 0.23", "In 0 (6 O, was 5 O) 2.57 136 212 212 223 0.36", "Ga 44 (5 O) 2.59 12.9 9.3 9.3 9.7 0.86", "O 157 (Ga3) 2.62 -5.20 5.35 4.93 5.60 0.88", "Ga 70 (6 O) 2.67 -4.0 8.9 9.2 9.2 0.23", "O 163 (InGa3) 2.70 3.14 3.13 2.95 3.22 0.09", "O 152 (InGa2) 2.87 5.61 5.98 5.65 6.15 0.57", "Ga 28 (4 O) 2.93 21.7 22.0 22.1 22.8 0.51", "O 108 (InGa2) 3.13 4.67 4.63 4.31 4.84 0.59", "O 73 (InGa3) 3.17 4.28 4.22 -4.08 4.36 1.00", "In 1 (6 O) 3.21 211 218 217 228 0.68", "O 164 (In2Ga) 3.21 -5.18 5.64 5.22 5.87 0.75", "O 95 (Ga3) 3.75 4.10 4.37 4.06 4.57 0.64", "O 143 (Ga3) 3.76 6.58 6.74 6.33 6.94 0.08", "O 173 (InGa2) 3.78 5.74 5.80 5.42 6.05 0.18", "O 155 (InGa2) 3.82 6.06 5.98 5.55 6.23 0.11"]}, "run_times": ["r²SCAN ground state, with core levels and field gradients, in VASP, 2 runs (180 to 181 atoms): 568 to 710 s each on 16 vCPUs (AMD EPYC, Intel Xeon).", "LAK ground state, with core levels and field gradients, in VASP (181 atoms): 835 s on 16 vCPUs (AMD EPYC).", "HSE06 ground state, with core levels and field gradients, in VASP (181 atoms): 3,407 s on 16 vCPUs (AMD EPYC)."]}